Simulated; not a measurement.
{"formula": "Ca3Cu3(PO4)4", "space_group": "P2_1/c", "property": "Bader charges", "method": {"name": "r²SCAN+U (U = 3 eV on Cu), with Bader's analysis of the density", "program": "our DFT code", "known_error": "In our tests on over 100 crystals, our DFT code's and VASP's mean charges of an element differed by 0.01 e in the median, and by about 0.3 e at most, in perchlorates, where our DFT code's match a calculation with all the electrons."}, "notes": ["Sites are numbered by element in the order of the structure's list, and are given only where an element's atoms differ by 0.05 e or more.", "A Bader charge is not an oxidation state: in a salt it's usually smaller, and in an alloy it also counts how the atoms share the space.", "Our own script averages the atoms' charges, and gives any maximum of the density on a bond between two like atoms of a non-metal or metalloid to those atoms.", "The remaining notes are on the crystal's structure and ground state.", "In our tests on ten oxides and oxychlorides of divalent Cu, the gap in r²SCAN with a U missed measured ones by 0.4 eV on average, and was from 1.0 too narrow to 0.4 too wide.", "r²SCAN+U can choose the wrong magnetic order, or give one to a crystal that really has none."], "caution": "The crystal's structure or ground state is in some doubt; see the notes after the results.", "structure": {"cell": {"a": 8.92, "b": 4.903, "c": 16.572, "beta": 118.36}, "sites": [["Ca", "2a", 0, 0, 0], ["Ca", "4e", 0.3043, 0.0383, 0.2653], ["Cu", "2d", 0.5, 0, 0.5], ["Cu", "4e", 0.2026, 0.5252, 0.3803], ["P", "4e", 0.034, 0.5155, 0.1597], ["P", "4e", 0.4377, 0.5087, 0.5941], ["O", "4e", 0.0317, 0.6731, 0.6431], ["O", "4e", 0.0909, 0.1442, 0.601], ["O", "4e", 0.1426, 0.5724, 0.8532], ["O", "4e", 0.1738, 0.0385, 0.7605], ["O", "4e", 0.2637, 0.5531, 0.509], ["O", "4e", 0.4286, 0.1912, 0.9178], ["O", "4e", 0.4362, 0.5967, 0.681], ["O", "4e", 0.5009, 0.7101, 0.8994]], "relaxed_in": "r²SCAN+U (U = 3 eV on Cu)", "starting_structure": "a measured one from the Crystallography Open Database"}, "values": {"mean_charges_e": {"Ca": 1.68, "Cu": 1.3, "P": 3.87, "O": -1.53}, "charges_of_unlike_sites_e": {"O1": -1.55, "O2": -1.57, "O3": -1.52, "O4": -1.51, "O5": -1.51, "O6": -1.47, "O7": -1.57, "O8": -1.5}, "mean_basin_volumes_Å3": {"Ca": 12.2, "Cu": 9.9, "P": 2.8, "O": 15.0}}, "ground_state": {"method": "r²SCAN+U", "program": "our DFT code", "energy_above_hull_meV_per_atom": 0, "magnetic_order": "ferrimagnetic", "kind_of_order_is_decided_in_this_method": false}, "notes_on_the_results": {"notes": ["The remaining notes are on the crystal's structure and ground state.", "The magnetic order is undecided, since the lowest states are too close to rank with confidence."]}, "run_times": {"this_property": ["Our DFT code, r²SCAN+U single point with Bader charges (52 atoms, 60 k-points, spin-polarised): 95 s on 16 vCPUs (AMD EPYC)."]}}